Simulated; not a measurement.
{"formula": "CoO2", "space_group": "C2/m", "property": "refractive index and optical absorption", "method": {"name": "r²SCAN+U+rVV10 by independent particles, moved to HSE06's gap, without excitons, local fields, phonons or spin–orbit coupling", "program": "dft", "known_error": "We have no test on magnets, and in our tests on 54 other crystals with direct gaps over 1.2 eV, it missed the refractive index measured below the gap by 3% on average."}, "notes": ["In a magnet one shift for all transitions is crude, and those within an ion's own shell, which colour many such crystals, are missing. Local fields would lower the index and the absorption most for light polarised perpendicular to its layers. In our tests on four layered semiconductors, that index less the one within the layers was 0.2 to 0.6 too high, so a large birefringence may be half the real one, and a small one many times too small or of the wrong sign.", "The onsets share the error of HSE06's gap. In our tests on 44 magnetic insulators of 3d metals, HSE06 missed the measured gap, mostly an edge of absorption, by 0.7 eV on average, and was usually too wide.", "The remaining notes are on the crystal's structure and ground state.", "In our tests on oxides, the gap in r²SCAN with a U missed measured ones by 0.5 eV on average, and was about as often too wide as too narrow.", "r²SCAN+U+rVV10 can choose the wrong magnetic order, or give one to a crystal that really has none.", "With a U, an order of the d orbitals can distort a crystal far more than it really does."], "caution": "The crystal's structure or ground state is in some doubt; see the notes after the results.", "values": {"refractive_index_at_long_wavelengths": 2.85, "electronic_permittivity": 8.15, "refractive_index_at_589_nm": 3.21, "refractive_index_at_589_nm_by_polarisation": {"perpendicular to the ab plane": 2.61, "along a": 3.46, "along b": 3.48}, "birefringence_at_long_wavelengths": 0.689, "birefringence_at_589_nm": 0.868, "abbe_number": null, "onset_of_direct_absorption_at_1_per_μm_eV": 2.77, "onset_above_band_gap_eV": 0.63, "onset_of_direct_absorption_at_10_per_μm_eV": 2.89, "direct_absorption_at_589_nm_per_μm": 0, "efficiency_of_an_ideal_solar_cell_0.5_μm_thick_by_direct_absorption_percent": 5.6}, "structure": {"cell": {"a": 4.896, "b": 2.781, "c": 8.855, "beta": 101.05}, "sites": [["Co", "2a", 0, 0, 0], ["Co", "2d", 0, 0.5, 0.5], ["O", "4i", 0.1302, 0, 0.3929], ["O", "4i", 0.2955, 0, 0.8929]], "relaxed_in": "r²SCAN+U+rVV10 (U = 2.3 eV on Co)", "starting_structure": "a calculated one from the Materials Project"}, "ground_state": {"method": "r²SCAN+U+rVV10", "program": "dft", "energy_above_hull_meV_per_atom": 200, "magnetic_order": "antiferromagnetic"}, "notes_on_the_results": {"notes": ["Every transition is moved up by 0.98 eV, which makes the least direct gap 2.75 eV, as in HSE06. The band gap in HSE06 is 2.14 eV, and without phonons nothing is absorbed between the two.", "The transition across r²SCAN+U+rVV10's least direct gap is weak: its Kane energy 2|p|²/m is 0.10 eV, as a mean over polarisations. The first transition at that point whose mean Kane energy is 1 eV or more lies 1.60 eV higher.", "The polarisations' onsets lie close together: their spread, from where one reaches 1 per μm to where all do, is 0.04 eV.", "Up to 10 eV, the mean ε₂, smoothed by 0.1 eV, has peaks of 14 at 4.3 eV and 2.0 at 9.0 eV.", "The mean index rises by 0.4105 from 656 to 486 nm, for an Abbe number of 5.4, which doesn't count, since the crystal absorbs at or near those wavelengths.", "Sunlight (AM1.5G) offers 11.8 mA/cm² above the band gap of 2.14 eV, of which a film 500 nm thick on a mirror, with no reflection at its front, absorbs 3.4 by direct transitions. With only the radiative loss of a perfect absorber with that gap, a film's efficiency would be 5.6%. With so indirect a gap a real film also absorbs with a phonon's help, as silicon does, and could be far more efficient.", "The remaining notes are on the crystal's structure and ground state.", "The crystal's structure is within 0.1 Å of space group R-3m.", "The crystal's relaxation began in space group C2/c with 6 atoms in the primitive cell, and didn't keep that symmetry.", "Another structure of this formula, one from our own calculations in space group Pnnm, lies 85 meV per atom below the crystal.", "Another structure of this formula, in space group C2/m, lies 52 meV per atom below the crystal."]}, "run_times": {"this_property": ["HSE06 single point with band energies (12 atoms, 64 k-points, bands at 7 k-points, spin-polarised): 58 s on 16 vCPUs (AMD EPYC).", "r²SCAN+U+rVV10 single point with independent-particle optics (12 atoms, 360 k-points, 90-point k-mesh for the optics, 108 bands, k·p interpolation between the k-points, spin-polarised): 2.0 min on 16 vCPUs (AMD EPYC).", "r²SCAN+U+rVV10 single point with independent-particle optics (12 atoms, 360 k-points, 1 k-point for the optics, 37 empty bands, spin-polarised): 2.3 min on 16 vCPUs (AMD EPYC).", "Together these used 83 vCPU-minutes."]}}